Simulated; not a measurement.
{"what": "The passage of one In atom through monolayer 1H-WSe₂ with no defect, at 6% biaxial tension.", "series": ["Metals through monolayer 1H-WSe₂ with no defect, at 6% biaxial tension (the metal changes)", "In through monolayer 1H-WSe₂ with no defect, under biaxial tension (the strain changes)"], "method": "Plane-wave PAW DFT in our DFT code, with a smooth cutoff about 450 eV, Gaussian smearing of 0.01 eV, a dipole correction and a search for lower electronic states at each minimum and top. Structures, and every value that names no other method, are from r²SCAN+rVV10 on Γ alone, at its own lattice constant. The values of HSE06+rVV10, rev-vdW-DF2, RPBE are single points at those structures, and not their own minima or saddles. HSE06's rVV10 has our DFT code's own fitted damping. RPBE has no dispersion. Each value under energies includes the change that r²SCAN+rVV10 gave on a Γ-centred 3×3 k-mesh. The periodic cell is neutral, with one guest, and the sheet free-standing, with no substrate, metal film or field. Energies are static, with no zero-point or thermal terms, and with collinear spin and no spin–orbit coupling.", "search": "The learned potential PET-MAD-S 1.6 proposed the structures: it dropped the atom on up to ten spots of each face (or of one, where they're alike) and put it at 16 random places in the sheet, all within 2.6 Å of the cell's middle, and relaxed 3 ways through, of which 2 had their minima relaxed in DFT. The minima and tops given here were then relaxed in r²SCAN+rVV10, with every atom free and the cell fixed, the tops by a climbing elastic band. The atom was also dropped on any of the usual sites that those lacked in r²SCAN+rVV10 itself. The path is the lowest over all those hops, which may be joined through copies by symmetry. Hops that looked far lower than the highest weren't climbed. No path was tried on which the atom stays behind in place of one of the sheet's, so a lower route may exist.", "lab_check": "The barriers are unchecked, as we found no measured one for a metal's passage through a known opening. Against related measurements, mostly on supported sheets or bulk crystals, r²SCAN+rVV10 missed two of our marks. Taking a top under the free atom's energy plus 0.3 eV as passable, it gave 4 of 5 reported outcomes (3 of them inferred with DFT's help), but not the only one that was blocked, Au at bilayer silica. For K on graphene it gave a binding 46% (0.46 eV) stronger, and a height just over 7% lower, than those on graphite, against marks of 25% and 7%. It met our marks on 6 bond lengths in graphene's holes (1.2% off on average; 4 are EXAFS fits of N-doped carbon powders) and on adatoms' sites and magnetism (5 of 6 right, but not Co's site).", "known_errors": "The search can miss a lower path or minimum. A second one, with other random starts and twice the effort, moved 5 of 58 random cases' barriers by over 0.1 eV: one down by 0.4 eV (53%), and four up by 8 to 14%. Another learned potential led DFT to a barrier over 0.1 eV lower in 2 of 27 (by 4 to 5%), and to such a deeper minimum in 1 of 28 (by 7% of its binding). Cells about twice as large moved 10 barriers by 0.05 eV on average (1.5% of their mean, but 45% of the smallest), and their binding energies by up to 7%, though the cases that depend most on the k-mesh weren't among them. In 4 cases VASP, on the same structures, differed by up to 0.02 eV in the barrier (at most 8%) and up to 0.13 eV in the binding energy (29% of that one).", "definitions": "A minimum counts if the guest has pulled none of the sheet's atoms from its place, or else only where no other was found. A landing is the lowest such one that an atom dropped from that side relaxed into, which can lie within the sheet, or at which the proposed paths stopped at over 2.2 Å from the middle on that side, if the way from there has the same top. A barrier is the path's top over that landing, so it leaves out the energy to get away again afterwards. The binding energy is the free atom's and the empty sheet's, less that of the deepest minimum that counts, which needn't lie on the path. A height is over the sheet's middle plane, as that lies about the atom. The solid metal is tetragonal In.", "empty_sheet": {"cell": "W27Se54", "unstrained_lattice_constant_A": 3.299, "faces_are_alike": true, "widest_straight_channel_radius_to_the_nuclei_A": 2.02, "cell_moment_muB": {"r²SCAN+rVV10": 0.0, "HSE06+rVV10": 0.0, "rev-vdW-DF2": 0.0, "RPBE": 0.0}, "highest_filled_and_lowest_empty_level_from_the_upper_vacuum_eV": {"r²SCAN+rVV10": [-5.33, -4.56], "HSE06+rVV10": [-5.57, -4.47]}}, "free_atom_moment_muB": {"r²SCAN+rVV10": 1.0, "HSE06+rVV10": 1.0, "rev-vdW-DF2": 1.0, "RPBE": 1.0}, "energies": {"barrier_from_above_eV": {"r²SCAN+rVV10": 2.8, "HSE06+rVV10": 2.38, "rev-vdW-DF2": 3.02, "RPBE": 3.29}, "binding_energy_eV": {"r²SCAN+rVV10": 1.68, "HSE06+rVV10": 1.81, "rev-vdW-DF2": 1.52, "RPBE": 0.92}, "top_over_the_free_atom_eV": {"r²SCAN+rVV10": 1.11, "HSE06+rVV10": 0.57, "rev-vdW-DF2": 1.5, "RPBE": 2.37}, "deepest_minimum_over_the_solid_metal_eV": {"r²SCAN+rVV10": 0.96}, "top_over_the_solid_metal_eV": {"r²SCAN+rVV10": 3.76}}, "agreement": {"barrier_from_above": "The 4 functionals span 0.91 eV (33% of r²SCAN+rVV10's value), and agree on the sign.", "binding_energy": "The 4 functionals span 0.89 eV (53% of r²SCAN+rVV10's value), and agree on the sign.", "top_over_the_free_atom": "The 4 functionals span 1.80 eV (162% of r²SCAN+rVV10's value), and agree on the sign."}, "rates": {"about": "log₁₀ of the passages a second of an atom at the upper landing, by Arrhenius's law with an assumed, and not calculated, attempt frequency of 10¹³ per second. It leaves out getting away on the far side, and the atom's leaving by easier ways.", "at_100_C": {"r²SCAN+rVV10": -24.8, "HSE06+rVV10": -19.1, "rev-vdW-DF2": -27.8, "RPBE": -31.4, "spread_in_decades": 12.3}, "at_400_C": {"r²SCAN+rVV10": -8.0, "HSE06+rVV10": -4.8, "rev-vdW-DF2": -9.6, "RPBE": -11.6, "spread_in_decades": 6.8}}, "landing_from_above": {"height_A": 3.73, "nearest_neighbours_A": {"Se": [2.98, 2.98, 2.99]}, "guest_hirshfeld_moment_muB": 0.0, "guest_bader_charge_e": 0.67, "largest_move_of_a_sheet_atom_A": 0.05, "cell_moment_muB": {"r²SCAN+rVV10": 1.0, "HSE06+rVV10": 1.0, "rev-vdW-DF2": 1.0, "RPBE": 1.0}, "about_the_moments": "On the finer k-mesh r²SCAN+rVV10 gives the cell 0.56 μB, so these moments, and the splitting of any levels, come partly from the coarser one.", "highest_filled_and_lowest_empty_level_from_the_upper_vacuum_eV": {"r²SCAN+rVV10": [-4.34, -4.24], "HSE06+rVV10": [-4.43, -4.15]}}, "top_of_the_path": {"height_A": 2.04, "nearest_neighbours_A": {"Se": [2.56, 2.8, 2.8], "W": [3.04]}, "guest_hirshfeld_moment_muB": 0.18, "guest_bader_charge_e": 0.72, "sheet_bonds_opened": ["Se–W from 2.58 to 5.09 Å", "Se–W from 2.58 to 3.81 Å"], "sheet_bonds_made": ["Se–W from 4.34 to 2.67 Å", "Se–W from 4.34 to 2.74 Å"], "largest_move_of_a_sheet_atom_A": 1.68, "cell_moment_muB": {"r²SCAN+rVV10": 1.0, "HSE06+rVV10": 1.0, "rev-vdW-DF2": 1.0, "RPBE": 1.0}, "highest_filled_and_lowest_empty_level_from_the_upper_vacuum_eV": {"r²SCAN+rVV10": [-5.03, -4.53], "HSE06+rVV10": [-5.25, -4.42]}, "energy_of_bending_the_sheet_alone_eV": 3.57}, "path": {"about": "From above to below, in r²SCAN+rVV10, without the finer mesh. Energies count from the landing from above, and the images' include the smearing's entropy.", "steps": [{"minimum_eV": 0.0, "height_A": 3.73, "nearest_neighbours_A": {"Se": [2.98, 2.98, 2.99]}}, {"hop": "climbed", "top_eV": 2.41, "images_height_A": [3.73, 3.53, 3.49, 3.5, 3.45], "images_eV": [0.0, 1.09, 2.41, 2.14, 2.02], "images_cell_moment_muB": [1.0, 1.0, 1.0, 1.0, 1.0]}, {"minimum_eV": 2.02, "height_A": 3.45, "nearest_neighbours_A": {"Se": [2.79]}}, {"hop": "climbed", "top_eV": 2.9, "images_height_A": [3.45, 3.14, 2.58, 2.04, 1.29, 0.65, 0.3, 0.0], "images_eV": [2.02, 2.13, 2.57, 2.9, 2.14, 1.46, 1.19, 1.06], "images_cell_moment_muB": [1.0, 1.0, 1.0, 1.0, 1.0, 1.0, 1.0, 1.0]}, {"minimum_eV": 1.06, "height_A": 0.0, "nearest_neighbours_A": {"Se": [2.58, 2.58], "W": [2.62, 2.88, 3.2]}}, {"hop": "a copy of another by symmetry", "top_eV": 2.9, "images_height_A": [-0.0, -0.3, -0.65, -1.29, -2.04, -2.58, -3.14, -3.45], "images_eV": [1.06, 1.19, 1.46, 2.14, 2.9, 2.57, 2.13, 2.02], "images_cell_moment_muB": [1.0, 1.0, 1.0, 1.0, 1.0, 1.0, 1.0, 1.0]}, {"minimum_eV": 2.02, "height_A": -3.45, "nearest_neighbours_A": {"Se": [2.79]}}, {"hop": "a copy of another by symmetry", "top_eV": 2.41, "images_height_A": [-3.45, -3.5, -3.49, -3.53, -3.73], "images_eV": [2.02, 2.14, 2.41, 1.09, 0.0], "images_cell_moment_muB": [1.0, 1.0, 1.0, 1.0, 1.0]}, {"minimum_eV": 0.0, "height_A": -3.73, "nearest_neighbours_A": {"Se": [2.98, 2.98, 2.99]}}], "higher_paths_tops_eV": [3.19]}, "structures": {"about": "Cartesian positions in Å, from r²SCAN+rVV10, of the guest and of 24 of the sheet's atoms about its way.", "cell": [[15.737, 9.086, 0.0], [-15.737, 9.086, 0.0], [0.0, 0.0, 17.0]], "empty": ["W 5.25 -1.01 0.00", "W 3.50 2.02 0.00", "Se 5.25 1.01 1.60", "Se 5.25 1.01 -1.60", "W 0.00 2.02 0.00", "Se 1.75 1.01 1.60", "Se 1.75 1.01 -1.60", "Se 0.00 4.04 1.60", "Se 0.00 4.04 -1.60", "W 0.00 -4.04 0.00", "Se 1.75 -5.05 1.60", "Se 1.75 -5.05 -1.60", "W -1.75 -1.01 0.00", "Se 0.00 -2.02 1.60", "Se 0.00 -2.02 -1.60", "W 3.50 -4.04 0.00", "W 1.75 -1.01 0.00", "Se 3.50 -2.02 1.60", "Se 3.50 -2.02 -1.60", "Se -3.50 -2.02 1.60", "Se -3.50 -2.02 -1.60", "W -3.50 2.02 0.00", "Se -1.75 1.01 1.60", "Se -1.75 1.01 -1.60"], "landing_from_above": ["In 1.75 -1.02 3.75", "W 5.27 -0.99 0.00", "W 3.53 2.03 0.01", "Se 5.27 1.02 1.61", "Se 5.26 1.02 -1.60", "W -0.03 2.03 0.01", "Se 1.75 1.05 1.60", "Se 1.75 1.01 -1.57", "Se -0.01 4.05 1.60", "Se -0.01 4.04 -1.60", "W 0.01 -4.07 0.01", "Se 1.75 -5.07 1.61", "Se 1.75 -5.06 -1.60", "W -1.78 -0.99 0.01", "Se -0.04 -2.04 1.60", "Se 0.00 -2.02 -1.57", "W 3.50 -4.07 0.01", "W 1.75 -1.01 0.03", "Se 3.54 -2.04 1.59", "Se 3.50 -2.02 -1.57", "Se -3.52 -2.02 1.60", "Se -3.50 -2.01 -1.60", "W -3.51 2.03 0.00", "Se -1.77 1.02 1.61", "Se -1.76 1.02 -1.60"], "top_of_the_path": ["In 1.36 -1.23 2.25", "W 5.63 -1.23 -0.03", "W 3.49 2.46 -0.03", "Se 5.14 0.95 1.53", "Se 5.09 0.92 -1.58", "W -0.05 2.21 0.04", "Se 1.84 1.46 1.65", "Se 1.77 1.23 -1.53", "Se -0.01 4.22 1.61", "Se -0.01 4.13 -1.63", "W -0.23 -4.20 0.19", "Se 1.75 -5.05 1.66", "Se 1.68 -4.97 -1.48", "W -2.00 -1.13 0.19", "Se -0.84 -2.51 2.08", "Se 0.03 -2.00 -0.98", "W 3.64 -4.18 0.04", "W 3.20 -0.17 0.07", "Se 3.93 -2.17 1.65", "Se 3.69 -2.11 -1.53", "Se -3.82 -2.12 1.66", "Se -3.58 -2.08 -1.56", "W -3.49 1.98 0.02", "Se -1.75 1.01 1.66", "Se -1.71 0.91 -1.48"]}, "run_times": ["relaxation with r²SCAN+rVV10 in our DFT code (3 atoms): 8 s on 8 vCPUs (AMD EPYC).", "starting structures, relaxed by the learned potential PET-MAD-S 1.6 (81 atoms): 40 s on 4 vCPUs (AMD EPYC).", "r²SCAN+rVV10 relaxations in our DFT code, with searches for lower electronic states, 12 runs (81 to 82 atoms): 154 to 738 s each on 16 vCPUs (AMD EPYC, AMD EPYC 9755, Intel Xeon).", "a search for resting places and paths, by the learned potential PET-MAD-S 1.6 (82 atoms): 1,048 s on 8 vCPUs (AMD EPYC).", "r²SCAN+rVV10 climbing elastic band in our DFT code, with a search for lower electronic states at its top, 6 runs (82 atoms): 2,341 to 4,766 s each on 16 vCPUs (AMD EPYC, Intel Xeon).", "single points in our DFT code, with searches for lower electronic states, by r²SCAN+rVV10, rev-vdW-DF2, RPBE, 4 runs (1 to 82 atoms): 237 to 3,892 s each on 16 vCPUs (AMD EPYC, Intel Xeon).", "HSE06+rVV10 single point in our DFT code, started from r²SCAN+rVV10's, with searches for lower electronic states, 3 runs (1 to 82 atoms): 30 to 99 s each on one H100.", "single points in our DFT code, with searches for lower electronic states, by r²SCAN+rVV10 (81 atoms): 860 s on 16 vCPUs (Intel Xeon).", "HSE06+rVV10 single point in our DFT code, started from r²SCAN+rVV10's, with searches for lower electronic states (81 atoms): 50 s on one H200.", "r²SCAN+rVV10 relaxation of the solid metal in our DFT code (1 atoms): 17 s on 8 vCPUs (AMD EPYC)."]}